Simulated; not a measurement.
{"formula": "BaCu2BS4", "space_group": "I-42m", "property": "band gap", "method": {"name": "HSE06, without phonons or spin–orbit coupling", "program": "dft", "known_error": "In our tests HSE06 and r²SCAN disagreed on which magnets are half-metals, as on Co₂MnSi and Co₂FeSi, and we have no test of one spin's gap against measurement."}, "notes": ["HSE06 exaggerates a metal's splitting of the spins, and can make a half-metal of one that really has no such gap, or no moments.", "The calculation keeps the crystal's symmetry, so it could miss a gap that needs orbitals or charges to order, or atoms to pair."], "caution": "Some of these results are doubtful; see the notes after them.", "structure": {"cell": {"a": 6.15, "c": 7.917}, "sites": [["Ba", "2a", 0, 0, 0], ["Cu", "4d", 0, 0.5, 0.25], ["B", "2b", 0, 0, 0.5], ["S", "8i", 0.1796, 0.1796, 0.3562]], "relaxed_in": "r²SCAN", "starting_structure": "a calculated one from the Alexandria database"}, "values": {"band_gap_eV": 0.0, "gap_of_one_spin_eV": 2.9}, "ground_state": {"method": "r²SCAN", "program": "dft", "energy_above_hull_meV_per_atom": 85, "band_gap_eV": 0.0, "magnetic_order": "ferromagnetic", "kind_of_order_is_decided_in_this_method": false}, "notes_on_the_results": {"notes": ["It is a half-metal in HSE06: the majority spin has a gap of 2.90 eV, with the Fermi level about 0.1 eV above the gap's lower edge.", "In r²SCAN it isn't a half-metal.", "HSE06's run for the gap ends with other moments than the ground state's: the net moment per formula unit goes from 0.58 to 1.00 μB.", "The remaining notes are on the crystal's structure and ground state.", "The magnetic order is undecided, since the lowest states are too close to rank with confidence. DFT often gives a metal weak moments that the real one lacks, so this one's may not be real."]}, "run_times": {"this_property": ["HSE06 single point with band energies (8 atoms, 5×5×5 k-mesh, bands at 9 k-points, spin-polarised): 68 s on 16 vCPUs (Intel Xeon).", "PBEsol+U single point (8 atoms, 16 k-points, spin-polarised): 8 s on 4 vCPUs (Intel Xeon).", "HSE06 single point (8 atoms, 5×5×5 k-mesh, spin-polarised): 54 s on 16 vCPUs (Intel Xeon).", "Together these used 33 vCPU-minutes."]}}